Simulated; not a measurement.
{"material": "amorphous Al₀.₆Ta₀.₄O₁.₆₃N₀.₁₈ on monolayer MoTe₂", "family": "amorphous insulators on monolayer channels", "design": {"channel": "MoTe2", "host": "Al", "guest": "Ta", "share": 0.4, "nitrogen": 0.1}, "what": "one periodic stack of amorphous Al₀.₆Ta₀.₄O₁.₆₃N₀.₁₈ and monolayer MoTe₂, with two interfaces", "formula": "Al33Mo12Ta22H8N11O92Te24", "method": "A stack is periodic, with one perfect trigonal prismatic sheet of 12 formula units between the two faces of a film of the insulator. The film was melted and quenched alone by the learned potential PET-MAD, with every mass set to 25 u, and four hydrogens on each face, which extra anions balance (two H₂O in an oxide). Restraints kept it within 21 Å, the anions apart, and each hydrogen on an anion near its face. That potential, with D3's dispersion, laid the sheet on the film and set the stack's height. Then r²SCAN+rVV10 relaxed its atoms for up to about eight steps at Γ, and r²SCAN at one other k-point lined up the sheet and the film's middle by the potentials at their atoms. The insulator's edges are medians over 6 cells of the glass alone, which PET-MAD quenched and r²SCAN relaxed. They are from PBE0 with 1/ε∞ of exact exchange, in one snapshot of PET-MAD's zero-point and 300 K vibrations. The sheet is cut from the 2H crystal, as r²SCAN+rVV10 relaxes that. Its edges are the free sheet's in HSE06, each moved as spin–orbit coupling moves r²SCAN's. The code is our DFT code, but for the crystal, the spin–orbit shifts and the glass's ε∞, which are VASP's.", "check_against_measurements": {"summary": "This method failed its check, against 20 barriers for holes by photoemission on MoS₂ and WS₂ of one or more layers. A change of insulator was 1.31 eV off (root mean square), where 0.5 was allowed and predicting no change gives 1.28. The values were 1.0 eV off, and the worst, one each of TiO₂ and ZnO, 2.5 eV. Three changes of channel on silica were 0.95 eV off, against 0.57. Six conduction edges by internal photoemission were from 0.4 eV too low to 1.4 eV too high. These figures are from before hydrogen was tethered to the anions in the melt. The channel's gap, which the barrier for electrons subtracts, is unchecked, as are the density, the permittivity and the bonds.", "properties": {}}, "caveats": ["The barriers rest on the dipoles of the film's faces, which the potential and the assumed amount of hydrogen set, and the standard errors leave that out. The potential feels no long-range field, and nothing keeps a film unpolarised. So a stack's barriers are for the film's middle, between faces whose own can differ by 2 eV. An insulator that is grown on a sheet may meet it quite differently, and its screening of the sheet's gap isn't included.", "A stack has a gap if r²SCAN gives it over 0.3 eV at its one k-point. The others are averaged in, and the mean is unsound if they are the majority.", "By our own rule, a cell is partly crystallised if its cations' strongest Bragg peak is over half a perfect crystal's. Glassy ones have 0.15 to 0.4 of it, and some lie between.", "The hybrid's gaps of these glasses can miss those of real films by about 2 eV either way. Silica's is 9.9 eV against a measured 8.9 (Afanas'ev and Stesmans, 2000).", "The quick quench leaves defects in some films, such as molecules of water, or silicon with under four anions."], "this_stack": {"electron_barrier_ev": 1.354, "hole_barrier_ev": 2.701, "r2scan_gap_at_one_k_point_ev": 1.52}, "mean_of_all_stacks": {"electron_barrier_ev": 0.937, "hole_barrier_ev": 3.118, "percent_with_a_gap": 100.0}, "partly_crystallised": false, "strongest_bragg_peak_of_the_cations": 0.187, "closest_pair_across_without_hydrogen": {"atoms": "Te–O", "angstrom": 3.1}, "hydrogens_on_no_anion": 0, "oxygens_with_two_or_more_hydrogens": 0, "quench_ps": 14.7, "structure_from_learned_potential": {"lattice_angstrom": [[12.271, 0.0, 0.0], [-6.135, 10.627, 0.0], [0.0, 0.0, 28.164]], "sites_fractional": [["Mo", 0.1953, 0.681, 0.0628], ["Te", 0.8626, 0.3473, 0.9987], ["Te", 0.8614, 0.3475, 0.126], ["Mo", 0.3628, 0.0148, 0.0626], ["Te", 0.0287, 0.6808, 0.9986], ["Te", 0.0281, 0.6805, 0.1261], ["Mo", 0.1948, 0.1809, 0.0624], ["Te", 0.8616, 0.848, 0.9987], ["Te", 0.8617, 0.8473, 0.1261], ["Mo", 0.3609, 0.5137, 0.0626], ["Te", 0.0272, 0.1805, 0.9991], ["Te", 0.0292, 0.1814, 0.1265], ["Mo", 0.5286, 0.8486, 0.0624], ["Te", 0.1955, 0.5147, 0.9994], ["Te", 0.1951, 0.5145, 0.1266], ["Mo", 0.5297, 0.3473, 0.0614], ["Te", 0.1969, 0.0155, 0.9991], ["Te", 0.1955, 0.0146, 0.1261], ["Mo", 0.6957, 0.6805, 0.0621], ["Te", 0.3616, 0.3481, 0.9987], ["Te", 0.3635, 0.3464, 0.1248], ["Mo", 0.8613, 0.0143, 0.0629], ["Te", 0.5278, 0.6804, 0.9987], ["Te", 0.5284, 0.6806, 0.1252], ["Mo", 0.6948, 0.1802, 0.0624], ["Te", 0.3613, 0.8471, 0.9988], ["Te", 0.3618, 0.8478, 0.1265], ["Mo", 0.8617, 0.5144, 0.0622], ["Te", 0.5288, 0.18, 0.9981], ["Te", 0.5287, 0.1814, 0.1259], ["Mo", 0.0287, 0.8478, 0.0625], ["Te", 0.6959, 0.5145, 0.9978], ["Te", 0.6946, 0.5134, 0.1257], ["Mo", 0.029, 0.3479, 0.0628], ["Te", 0.6954, 0.0138, 0.9986], ["Te", 0.6946, 0.0144, 0.1265], ["O", 0.0081, 0.6493, 0.7462], ["O", 0.6911, 0.6749, 0.6363], ["Al", 0.3932, 0.9876, 0.7514], ["O", 0.9659, 0.8787, 0.4765], ["O", 0.1868, 0.2441, 0.8996], ["O", 0.2331, 0.7814, 0.3757], ["Al", 0.3301, 0.8132, 0.4831], ["Al", 0.0774, 0.3607, 0.5035], ["Al", 0.9539, 0.6323, 0.8113], ["O", 0.3733, 0.4848, 0.314], ["Al", 0.7098, 0.0719, 0.6328], ["Al", 0.4983, 0.2108, 0.8359], ["O", 0.1415, 0.9984, 0.5456], ["O", 0.6392, 0.8308, 0.7729], ["N", 0.1253, 0.0108, 0.4099], ["Al", 0.8207, 0.5714, 0.4268], ["Al", 0.6936, 0.268, 0.405], ["N", 0.7443, 0.2156, 0.7771], ["O", 0.8538, 0.5773, 0.67], ["O", 0.7669, 0.1844, 0.5899], ["Al", 0.883, 0.2266, 0.7405], ["Ta", 0.5496, 0.5115, 0.4431], ["Al", 0.838, 0.73, 0.4937], ["O", 0.0794, 0.8133, 0.6718], ["O", 0.4911, 0.1346, 0.7804], ["O", 0.9354, 0.8887, 0.6196], ["N", 0.3696, 0.2662, 0.5539], ["Al", 0.2818, 0.5444, 0.4317], ["O", 0.27, 0.6675, 0.4565], ["N", 0.4419, 0.9019, 0.5292], ["O", 0.1128, 0.1279, 0.806], ["O", 0.9318, 0.3984, 0.7137], ["O", 0.03, 0.5301, 0.4456], ["O", 0.9705, 0.6921, 0.3976], ["O", 0.0172, 0.9517, 0.7312], ["Ta", 0.548, 0.0534, 0.4854], ["O", 0.5561, 0.9374, 0.2481], ["Ta", 0.2145, 0.642, 0.3273], ["O", 0.2059, 0.4938, 0.8189], ["O", 0.8096, 0.5106, 0.7866], ["O", 0.7787, 0.7724, 0.5413], ["Ta", 0.0436, 0.4257, 0.849], ["Ta", 0.4603, 0.2567, 0.5027], ["Ta", 0.6404, 0.2034, 0.7261], ["Al", 0.859, 0.4929, 0.7272], ["Ta", 0.5443, 0.8174, 0.2854], ["O", 0.3235, 0.3837, 0.6628], ["O", 0.785, 0.202, 0.3978], ["O", 0.9194, 0.2987, 0.4844], ["O", 0.0471, 0.7663, 0.5863], ["Al", 0.4213, 0.4612, 0.7101], ["O", 0.0483, 0.6142, 0.32], ["O", 0.5921, 0.3684, 0.8437], ["O", 0.586, 0.4283, 0.4956], ["O", 0.3411, 0.0813, 0.4805], ["Al", 0.402, 0.8857, 0.3762], ["N", 0.0652, 0.27, 0.7095], ["O", 0.2843, 0.4097, 0.2161], ["O", 0.94, 0.1021, 0.4396], ["Ta", 0.8956, 0.4522, 0.4986], ["Ta", 0.8755, 0.8878, 0.3254], ["O", 0.2935, 0.6625, 0.5749], ["O", 0.5398, 0.4556, 0.3779], ["O", 0.7595, 0.9621, 0.6302], ["Ta", 0.1641, 0.9761, 0.4721], ["O", 0.7783, 0.4059, 0.4447], ["Al", 0.7038, 0.5175, 0.8285], ["Ta", 0.152, 0.2823, 0.6513], ["O", 0.2346, 0.5827, 0.2692], ["Al", 0.9268, 0.8249, 0.8475], ["O", 0.0664, 0.5775, 0.6353], ["O", 0.5611, 0.1816, 0.4423], ["Ta", 0.4625, 0.1559, 0.314], ["O", 0.0244, 0.8022, 0.807], ["O", 0.4744, 0.0574, 0.6992], ["O", 0.0282, 0.0367, 0.3199], ["O", 0.7442, 0.1501, 0.6903], ["O", 0.7857, 0.7192, 0.7282], ["Al", 0.1716, 0.0966, 0.3542], ["O", 0.4365, 0.5723, 0.4396], ["O", 0.6215, 0.2771, 0.3505], ["Ta", 0.7637, 0.8241, 0.6021], ["O", 0.8976, 0.6158, 0.49], ["O", 0.2886, 0.9974, 0.6242], ["O", 0.2143, 0.5401, 0.3743], ["Al", 0.1435, 0.5429, 0.5875], ["N", 0.136, 0.1351, 0.6202], ["Al", 0.3308, 0.5166, 0.2615], ["Al", 0.9078, 0.6228, 0.3306], ["O", 0.251, 0.2618, 0.3737], ["O", 0.7162, 0.0266, 0.8482], ["Ta", 0.3605, 0.7051, 0.7177], ["Al", 0.9612, 0.9769, 0.4307], ["Al", 0.7271, 0.6026, 0.6807], ["O", 0.4628, 0.0299, 0.3493], ["O", 0.7612, 0.5119, 0.2869], ["O", 0.5765, 0.7839, 0.5808], ["O", 0.4848, 0.3315, 0.3048], ["O", 0.6981, 0.3694, 0.7133], ["Ta", 0.1943, 0.1861, 0.5531], ["Al", 0.6426, 0.4279, 0.3337], ["N", 0.7213, 0.6393, 0.4458], ["O", 0.139, 0.3048, 0.5471], ["O", 0.865, 0.074, 0.7607], ["O", 0.5815, 0.5166, 0.7119], ["Al", 0.7263, 0.1692, 0.8385], ["O", 0.3196, 0.3899, 0.7584], ["Ta", 0.4491, 0.8161, 0.5867], ["O", 0.1596, 0.1516, 0.4838], ["Ta", 0.1774, 0.1144, 0.8631], ["O", 0.5722, 0.221, 0.6272], ["Al", 0.0658, 0.4679, 0.678], ["O", 0.2911, 0.0993, 0.3195], ["O", 0.4983, 0.1215, 0.2533], ["O", 0.3848, 0.8382, 0.7565], ["O", 0.0242, 0.5673, 0.847], ["Al", 0.6789, 0.2549, 0.5806], ["Ta", 0.1108, 0.6963, 0.4271], ["O", 0.0845, 0.3843, 0.9045], ["O", 0.0025, 0.312, 0.7931], ["Ta", 0.0722, 0.8371, 0.7389], ["Al", 0.756, 0.9613, 0.8034], ["Al", 0.9776, 0.0298, 0.772], ["O", 0.1863, 0.3872, 0.4549], ["O", 0.4656, 0.6297, 0.7243], ["N", 0.2031, 0.5458, 0.7201], ["Al", 0.4527, 0.0677, 0.637], ["N", 0.181, 0.8226, 0.4747], ["O", 0.0594, 0.4823, 0.5347], ["O", 0.6238, 0.599, 0.8106], ["O", 0.9063, 0.7602, 0.3101], ["O", 0.8401, 0.6566, 0.8553], ["O", 0.3811, 0.7604, 0.6581], ["Ta", 0.1741, 0.4015, 0.7603], ["O", 0.848, 0.877, 0.3882], ["Al", 0.8415, 0.1619, 0.4462], ["O", 0.4402, 0.9157, 0.4369], ["O", 0.237, 0.9429, 0.7523], ["O", 0.5625, 0.1833, 0.5324], ["O", 0.5841, 0.1479, 0.869], ["O", 0.3396, 0.1403, 0.8562], ["O", 0.534, 0.9806, 0.6209], ["O", 0.7797, 0.5192, 0.3678], ["O", 0.8521, 0.3006, 0.8691], ["O", 0.117, 0.4115, 0.6268], ["O", 0.6998, 0.0659, 0.4811], ["O", 0.7908, 0.3978, 0.5507], ["N", 0.4171, 0.7825, 0.3309], ["O", 0.7165, 0.8658, 0.3018], ["O", 0.8696, 0.9102, 0.8152], ["O", 0.3891, 0.3229, 0.452], ["N", 0.0495, 0.9489, 0.8869], ["Al", 0.9972, 0.6721, 0.6379], ["O", 0.4803, 0.6661, 0.2437], ["Ta", 0.6353, 0.6827, 0.7564], ["Al", 0.2295, 0.2687, 0.4383], ["Al", 0.3945, 0.3769, 0.3427], ["Ta", 0.1125, 0.9331, 0.6098], ["H", 0.7516, 0.5111, 0.253], ["H", 0.5208, 0.056, 0.2468], ["H", 0.2927, 0.3371, 0.2217], ["H", 0.5001, 0.6765, 0.2095], ["H", 0.0666, 0.9151, 0.9173], ["H", 0.8514, 0.2926, 0.9033], ["H", 0.5384, 0.0619, 0.8798], ["H", 0.1477, 0.2999, 0.9026]]}, "structure_after_r2scan": {"lattice_angstrom": [[12.271, 0.0, 0.0], [-6.135, 10.627, 0.0], [0.0, 0.0, 28.164]], "sites_fractional": [["Mo", 0.2282, 0.7202, 0.0615], ["Te", 0.8936, 0.3861, 0.998], ["Te", 0.8928, 0.3871, 0.1257], ["Mo", 0.3922, 0.0525, 0.0617], ["Te", 0.0602, 0.7205, 0.9979], ["Te", 0.0599, 0.7198, 0.1248], ["Mo", 0.227, 0.2198, 0.0618], ["Te", 0.8911, 0.886, 0.9983], ["Te", 0.893, 0.8855, 0.1262], ["Mo", 0.3904, 0.5511, 0.0617], ["Te", 0.0566, 0.2184, 0.9998], ["Te", 0.0591, 0.2195, 0.1257], ["Mo", 0.5598, 0.8898, 0.0619], ["Te", 0.2261, 0.553, 0.9974], ["Te", 0.2268, 0.5543, 0.1262], ["Mo", 0.5618, 0.3879, 0.0606], ["Te", 0.2271, 0.0548, 0.9979], ["Te", 0.2265, 0.0535, 0.1259], ["Mo", 0.7278, 0.7182, 0.062], ["Te", 0.3926, 0.3863, 0.9972], ["Te", 0.3964, 0.3864, 0.1244], ["Mo", 0.8893, 0.0507, 0.0627], ["Te", 0.5596, 0.7201, 0.9988], ["Te", 0.5591, 0.72, 0.1239], ["Mo", 0.7271, 0.219, 0.0618], ["Te", 0.3934, 0.8872, 0.9974], ["Te", 0.3925, 0.8871, 0.126], ["Mo", 0.8916, 0.5525, 0.0613], ["Te", 0.5603, 0.2192, 0.9977], ["Te", 0.5599, 0.2205, 0.125], ["Mo", 0.0598, 0.8881, 0.0617], ["Te", 0.7272, 0.554, 0.9966], ["Te", 0.7264, 0.5514, 0.1257], ["Mo", 0.0606, 0.3886, 0.0622], ["Te", 0.7265, 0.0533, 0.9975], ["Te", 0.7252, 0.0537, 0.1268], ["O", 0.0004, 0.6441, 0.7451], ["O", 0.6847, 0.6677, 0.6351], ["Al", 0.3868, 0.9813, 0.7521], ["O", 0.9604, 0.8691, 0.4768], ["O", 0.1863, 0.2425, 0.8987], ["O", 0.2293, 0.7721, 0.3763], ["Al", 0.3225, 0.8048, 0.4842], ["Al", 0.0704, 0.3483, 0.5082], ["Al", 0.9471, 0.6266, 0.8109], ["O", 0.3712, 0.4768, 0.3122], ["Al", 0.7018, 0.063, 0.6337], ["Al", 0.4946, 0.2047, 0.8367], ["O", 0.137, 0.9888, 0.546], ["O", 0.6326, 0.8216, 0.7707], ["N", 0.1199, 0.006, 0.4109], ["Al", 0.814, 0.5605, 0.4282], ["Al", 0.6879, 0.258, 0.4057], ["N", 0.7383, 0.209, 0.7772], ["O", 0.844, 0.569, 0.6695], ["O", 0.7599, 0.1726, 0.5897], ["Al", 0.8767, 0.2198, 0.7397], ["Ta", 0.5427, 0.5017, 0.4432], ["Al", 0.8311, 0.7215, 0.4945], ["O", 0.0697, 0.8089, 0.6715], ["O", 0.4863, 0.1278, 0.781], ["O", 0.927, 0.8821, 0.6182], ["N", 0.3651, 0.2545, 0.5541], ["Al", 0.2736, 0.5336, 0.4347], ["O", 0.2634, 0.6585, 0.4585], ["N", 0.4347, 0.898, 0.5299], ["O", 0.1082, 0.1243, 0.8049], ["O", 0.9237, 0.3933, 0.7131], ["O", 0.0224, 0.5203, 0.4462], ["O", 0.9629, 0.683, 0.3997], ["O", 0.0079, 0.9433, 0.7313], ["Ta", 0.5421, 0.0433, 0.4852], ["O", 0.5489, 0.9242, 0.2504], ["Ta", 0.2111, 0.6295, 0.3293], ["O", 0.2011, 0.4826, 0.8168], ["O", 0.8027, 0.5058, 0.7863], ["O", 0.7692, 0.7671, 0.5402], ["Ta", 0.0391, 0.4191, 0.8479], ["Ta", 0.4557, 0.2466, 0.5024], ["Ta", 0.6337, 0.1968, 0.7267], ["Al", 0.8502, 0.4859, 0.7271], ["Ta", 0.5359, 0.8002, 0.2851], ["O", 0.3099, 0.3798, 0.6581], ["O", 0.779, 0.1918, 0.3992], ["O", 0.9145, 0.2884, 0.4866], ["O", 0.0371, 0.7595, 0.586], ["Al", 0.4091, 0.454, 0.7059], ["O", 0.0429, 0.6022, 0.3246], ["O", 0.5891, 0.3623, 0.8439], ["O", 0.5803, 0.418, 0.4952], ["O", 0.3349, 0.0699, 0.4808], ["Al", 0.3976, 0.874, 0.3765], ["N", 0.0565, 0.267, 0.7044], ["O", 0.2602, 0.3908, 0.2166], ["O", 0.9323, 0.0911, 0.4406], ["Ta", 0.8904, 0.4438, 0.4996], ["Ta", 0.8681, 0.8752, 0.3258], ["O", 0.2842, 0.6607, 0.5735], ["O", 0.5338, 0.4472, 0.3781], ["O", 0.7497, 0.9522, 0.6316], ["Ta", 0.1579, 0.9667, 0.4727], ["O", 0.7724, 0.3948, 0.4458], ["Al", 0.6978, 0.5125, 0.8287], ["Ta", 0.1396, 0.2771, 0.6452], ["O", 0.2254, 0.57, 0.2709], ["Al", 0.9227, 0.8204, 0.8483], ["O", 0.0597, 0.5773, 0.6364], ["O", 0.5542, 0.1729, 0.4427], ["Ta", 0.4567, 0.1446, 0.3149], ["O", 0.0189, 0.7965, 0.8069], ["O", 0.4677, 0.052, 0.6998], ["O", 0.0204, 0.0255, 0.3207], ["O", 0.7381, 0.1437, 0.6904], ["O", 0.7748, 0.7057, 0.7278], ["Al", 0.1645, 0.0891, 0.3542], ["O", 0.4281, 0.5604, 0.442], ["O", 0.6158, 0.2666, 0.3516], ["Ta", 0.7552, 0.8171, 0.6016], ["O", 0.8888, 0.6053, 0.4917], ["O", 0.2826, 0.9888, 0.6244], ["O", 0.2097, 0.5275, 0.3769], ["Al", 0.1351, 0.5441, 0.5883], ["N", 0.1319, 0.1227, 0.6206], ["Al", 0.3202, 0.5035, 0.2599], ["Al", 0.9019, 0.6108, 0.332], ["O", 0.2446, 0.2553, 0.374], ["O", 0.7076, 0.0157, 0.8468], ["Ta", 0.3527, 0.6991, 0.7177], ["Al", 0.9542, 0.9668, 0.4308], ["Al", 0.7159, 0.5918, 0.6795], ["O", 0.457, 0.0191, 0.3504], ["O", 0.7579, 0.4995, 0.2882], ["O", 0.5659, 0.7754, 0.5809], ["O", 0.4798, 0.3213, 0.3056], ["O", 0.6889, 0.3624, 0.7137], ["Ta", 0.1901, 0.1731, 0.554], ["Al", 0.6371, 0.4169, 0.3343], ["N", 0.7136, 0.6294, 0.4464], ["O", 0.128, 0.2907, 0.5544], ["O", 0.8591, 0.0672, 0.7602], ["O", 0.5688, 0.5068, 0.7092], ["Al", 0.7207, 0.1597, 0.8386], ["O", 0.3105, 0.3792, 0.7543], ["Ta", 0.4407, 0.8104, 0.5872], ["O", 0.1519, 0.1438, 0.4851], ["Ta", 0.1752, 0.1124, 0.862], ["O", 0.5677, 0.2129, 0.6272], ["Al", 0.0587, 0.4642, 0.678], ["O", 0.2852, 0.0898, 0.3211], ["O", 0.4917, 0.1082, 0.2546], ["O", 0.3781, 0.832, 0.7571], ["O", 0.02, 0.5606, 0.8448], ["Al", 0.6739, 0.2454, 0.5806], ["Ta", 0.1049, 0.686, 0.4266], ["O", 0.0875, 0.3875, 0.9034], ["O", 0.9962, 0.305, 0.7909], ["Ta", 0.0654, 0.8312, 0.7394], ["Al", 0.7482, 0.9516, 0.802], ["Al", 0.9716, 0.0234, 0.7723], ["O", 0.1804, 0.3767, 0.4595], ["O", 0.4556, 0.6211, 0.7227], ["N", 0.1961, 0.5403, 0.7198], ["Al", 0.4461, 0.0608, 0.6376], ["N", 0.1736, 0.8134, 0.4742], ["O", 0.0529, 0.474, 0.5357], ["O", 0.6133, 0.5893, 0.8103], ["O", 0.9, 0.7478, 0.3117], ["O", 0.8346, 0.6515, 0.855], ["O", 0.3689, 0.7531, 0.6579], ["Ta", 0.1661, 0.3928, 0.7582], ["O", 0.8423, 0.8652, 0.3888], ["Al", 0.8356, 0.1528, 0.4478], ["O", 0.4346, 0.9055, 0.4377], ["O", 0.231, 0.9389, 0.7514], ["O", 0.5582, 0.1744, 0.5324], ["O", 0.5804, 0.1416, 0.8692], ["O", 0.3361, 0.1353, 0.8558], ["O", 0.5268, 0.9727, 0.6221], ["O", 0.7733, 0.5079, 0.3693], ["O", 0.8503, 0.2895, 0.8685], ["O", 0.1105, 0.415, 0.6261], ["O", 0.6939, 0.055, 0.4822], ["O", 0.7858, 0.3893, 0.5519], ["N", 0.4098, 0.7671, 0.3323], ["O", 0.7072, 0.8464, 0.3018], ["O", 0.8642, 0.9043, 0.8153], ["O", 0.3831, 0.3102, 0.4516], ["N", 0.0489, 0.9465, 0.886], ["Al", 0.9866, 0.6673, 0.638], ["O", 0.4662, 0.6528, 0.2409], ["Ta", 0.6241, 0.6703, 0.7554], ["Al", 0.2233, 0.2588, 0.4392], ["Al", 0.3889, 0.3683, 0.3422], ["Ta", 0.1057, 0.9265, 0.6114], ["H", 0.7494, 0.4993, 0.2543], ["H", 0.5146, 0.0418, 0.2493], ["H", 0.2747, 0.3211, 0.2188], ["H", 0.4876, 0.6699, 0.207], ["H", 0.0745, 0.9155, 0.9151], ["H", 0.8487, 0.2894, 0.9029], ["H", 0.5357, 0.0587, 0.883], ["H", 0.1492, 0.2998, 0.9015]]}, "definitions": "The barrier for holes is the channel's valence edge less the insulator's, and that for electrons is the insulator's conduction edge less the channel's. By our own rule, the glass's valence edge passes over one filled level for every 20 anions, which in oxides usually puts it 0.2 to 0.7 eV under the highest, and with nitrogen can put it further. Its conduction edge passes over up to as many empty levels that are spread over fewer than ten atoms.", "run_times": ["r²SCAN and HSE06 on the channel in our DFT code, 2 runs (3 to 12 atoms): 17 to 235 s each on 16 vCPUs (AMD EPYC, Intel Xeon).", "melt, quench and vibrations of the glass with PET-MAD, 6 runs (112 atoms): 1,071 to 1,195 s each on 4 vCPUs (Intel Xeon).", "r²SCAN relaxation of the glass in our DFT code, 6 runs (112 atoms): 168 to 369 s each on 16 vCPUs (AMD EPYC, Intel Xeon).", "levels of the glass in our DFT code, once with HSE06 and twice with dielectric-dependent PBE0, 6 runs (112 atoms): 182 to 324 s each on 16 vCPUs (AMD EPYC).", "melt and quench of the film with PET-MAD, 16 runs (166 atoms): 1,031 to 3,169 s each on 4 vCPUs (AMD EPYC, Intel Xeon).", "relaxation of the sheet on the film with PET-MAD and D3, 16 runs (202 atoms): 475 to 1,408 s each on 4 vCPUs (AMD EPYC, Intel Xeon).", "r²SCAN+rVV10 relaxation of the stack in our DFT code, 16 runs (202 atoms): 98 to 192 s each on 16 vCPUs (AMD EPYC, Intel Xeon)."]}